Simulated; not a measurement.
{"formula": "Sc3Au4Ga4", "space_group": "Immm", "property": "electric field gradients and quadrupole couplings", "method": {"name": "r²SCAN", "program": "dft", "known_error": "These runs use's own PAW data, which differ from the ground state's."}, "notes": ["The gradients are for atoms at rest. Vzz is the tensor's principal value of largest size. A coupling is the size of eQVzz/h, for the isotope's tabulated quadrupole moment Q (Stone, IAEA, INDC(NDS)-0833, 2021). A site's number counts its element's sites in the structure's order.", "Spin–orbit coupling is left out, which can move the gradients at and beside Au. In our tests it moved some heavy elements' by next to nothing, and Bi's in Bi₂Se₃ by over half."], "caution": "Some of these results are doubtful; see the notes after them.", "structure": {"cell": {"a": 3.306, "b": 4.475, "c": 26.964}, "sites": [["Sc", "2a", 0, 0, 0], ["Sc", "4j", 0.5, 0, 0.3609], ["Au", "4i", 0, 0, 0.2709], ["Au", "4j", 0.5, 0, 0.0913], ["Ga", "4i", 0, 0, 0.454], ["Ga", "4j", 0.5, 0, 0.1851]], "relaxed_in": "r²SCAN", "starting_structure": "a calculated one from the Alexandria database"}, "values": {"sites": {"Sc1": {"Vzz_1e21_V_per_m2": 2.35, "asymmetry": 0.31, "isotope": "45Sc", "quadrupole_coupling_size_MHz": 12.5, "highest_NQR_line_MHz": 2.66}, "Sc2": {"Vzz_1e21_V_per_m2": -1.2, "asymmetry": 0.73, "isotope": "45Sc", "quadrupole_coupling_size_MHz": 6.38, "highest_NQR_line_MHz": 1.29}, "Au1": {"Vzz_1e21_V_per_m2": 13.9, "asymmetry": 0.09, "Vzz_axis": "along a", "isotope": "197Au", "quadrupole_coupling_size_MHz": 184, "highest_NQR_line_MHz": 92.4}, "Au2": {"Vzz_1e21_V_per_m2": 31.4, "asymmetry": 0.08, "Vzz_axis": "along a", "isotope": "197Au", "quadrupole_coupling_size_MHz": 415, "highest_NQR_line_MHz": 208}, "Ga1": {"Vzz_1e21_V_per_m2": 8.81, "asymmetry": 0.28, "isotope": "69Ga", "quadrupole_coupling_size_MHz": 36.4, "highest_NQR_line_MHz": 18.5}, "Ga2": {"Vzz_1e21_V_per_m2": 9.28, "asymmetry": 0.09, "isotope": "69Ga", "quadrupole_coupling_size_MHz": 38.4, "highest_NQR_line_MHz": 19.2}}}, "ground_state": {"method": "r²SCAN", "program": "dft", "energy_above_hull_meV_per_atom": 46, "magnetic_order": "none"}, "notes_on_the_results": {"notes": ["By Löwdin's projections in the DFT code, Au1's d orbitals hold 9.62 electrons, and dxy + dx²−y² − (dxz + dyz)/2 − dz² is −0.08, with z along the axis of Vzz; Au2's d orbitals hold 9.56 electrons, and dxy + dx²−y² − (dxz + dyz)/2 − dz² is −0.09, with z along the axis of Vzz. These counts move charge from anions to cations, so they compare only between sites with like neighbours, and to about 0.03 electron. A positive imbalance makes Vzz more positive, but uneven p orbitals, which aren't counted, often outweigh it.", "The gradient at Au1 and Au2 is less sure than the known error says. Those of linear gold(I) were 11 to 38% too small, and those of square-planar gold(III) up to 1.9 mm/s off, most of all where the measured one is near zero.", "At Sc1, Sc2, Ga1 and Ga2, a coarser mesh of k-points may change the gradient by up to a quarter, or by 0.04 × 10²¹ V/m² where it is small."]}, "run_times": {"this_property": ["r²SCAN single point with electric field gradients (11 atoms, 960 k-points): 2.4 min on 4 vCPUs (Intel Xeon).", "r²SCAN single point with electric field gradients on a coarser k-mesh as a check (11 atoms, 480 k-points): 60 s on 4 vCPUs (Intel Xeon).", "r²SCAN single point (11 atoms, 480 k-points): 57 s on 4 vCPUs (AMD EPYC).", "Together these used 17 vCPU-minutes."]}}